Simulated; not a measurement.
{"formula": "MnFe2Rh9", "space_group": "P4/mmm", "property": "plasma frequency and Fermi velocity", "method": {"name": "r²SCAN", "program": "The DFT code and BoltzTraP2 26.3.1", "known_error": "In our tests on 28 metals, its plasma frequencies missed the measured ones by 13% in the median and were mostly too high, most of all in the magnets Fe and FeSn, at 1.7 and 2.6 times the measured."}, "notes": ["BoltzTraP2 interpolated the bands from 2052 irreducible k-points. The sums over the Fermi surface are at 300 K, without spin–orbit coupling. The plasma frequency is Drude's, unscreened. All electrons are taken to have one mean free path λ, which isn't calculated. Correlations that make electrons heavier are left out.", "These are the figures of the magnetic order that is given, and can change much with that order.", "The remaining notes are on the crystal's structure and ground state.", "r²SCAN puts the magnetic metals Cr, Fe and Co too low in energy beside many of their compounds, so one that has been made can seem unstable, most of all where that element is among its competing phases.", "r²SCAN can give a metal moments that are too large, or that the real one lacks, and can choose the wrong order."], "structure": {"cell": {"a": 3.783, "c": 11.368}, "sites": [["Mn", "1a", 0, 0, 0], ["Fe", "2g", 0, 0, 0.3339], ["Rh", "1c", 0.5, 0.5, 0], ["Rh", "2e", 0, 0.5, 0.5], ["Rh", "2h", 0.5, 0.5, 0.3338], ["Rh", "4i", 0, 0.5, 0.1691]], "relaxed_in": "r²SCAN", "starting_structure": "a calculated one from the Alexandria database"}, "values": {"plasma_frequency_eV": 4.79, "rms_fermi_velocity_1e5_m_per_s": 3.59, "resistivity_times_mean_free_path_1e-16_ohm_m2": 8.7, "lowest_plasma_frequency_eV": 4.23, "highest_plasma_frequency_eV": 5.05, "resistivity_times_mean_free_path_along_best_axis_1e-16_ohm_m2": 7.9, "resistivity_times_mean_free_path_along_worst_axis_1e-16_ohm_m2": 10.9, "spin_polarisation_of_current_percent": 14}, "ground_state": {"method": "r²SCAN", "program": "dft", "energy_above_hull_meV_per_atom": 18, "magnetic_order": "ferrimagnetic"}, "notes_on_the_results": {"notes": ["The plasma frequency is 5.05 eV in the ab plane and 4.23 along c, with a root mean square of 4.79.", "The resistivity times λ is 7.90 × 10⁻¹⁶ Ω m² in the ab plane and 10.9 along c, with a harmonic mean of 8.70.", "The mean plasma frequency is 3.62 eV for the majority spin and 3.14 eV for the minority spin, which add in squares. In these sums the two spins have 0.37 and 0.56 states per eV and atom, with root-mean-square velocities of 4.29 and 3.03 × 10⁵ m/s. With one relaxation time, the current's spin polarisation is 14%, in favour of the majority spin."]}, "run_times": {"this_property": ["r²SCAN single point with band energies, 16 runs (12 atoms, 486 k-points, spin-polarised): from 18 s (bands at 56 k-points) to 48 s (bands at 342 k-points) on 16 vCPUs (AMD EPYC), summing to 8.6 min.", "BoltzTraP2, band interpolation and Boltzmann transport, 5 runs (12 atoms, 29 bands): from 6 s (56 irreducible k-points) to 35 s (2,052 irreducible k-points) on 4 vCPUs (AMD EPYC), summing to 71 s.", "Together these used 2.4 vCPU-hours."]}}